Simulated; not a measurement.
{"formula": "Rh2Zn3Sn2", "space_group": "P6_3/mmc", "property": "relaxed structure and formation energy", "method": {"name": "r²SCAN", "program": "dft", "known_error": "On alloys and other crystals with few anions or none in our tests, it missed measured formation enthalpies by 0.05 eV per atom and volumes by 1.5% on average. Its competing phases and elements may have used any of our builds. Put on one zero, their energies agreed within 0.13 meV per atom in nine of ten, but about one magnetic run in fifty ended in another state."}, "notes": ["A learned potential took the relaxation's first steps, and DFT finished it. No distortion of lower symmetry was looked for, except any that an order of spins or orbitals brings, so the crystal may be unstable against one.", "The values with spin–orbit coupling rest on a further run, with no atom moved. All the others leave it out.", "The hull is built from a list of measured and predicted phases of these elements, in the same method. Most of those were relaxed by a learned potential and then loosely by DFT, which in a few left the potential's cell as it was.", "In our tests the cohesive energies of 22 transition metals missed by 0.4 eV per atom on average, and a compound carries its elements' errors in proportion.", "The states at the Fermi level are averaged over about 0.1 eV.", "A label such as Rh1 counts that element's sites, in the structure's order.", "The formation energy is relative to fcc Rh, hcp Zn and grey Sn.", "Our list of phases has no other structure of this formula, so none was compared.", "r²SCAN puts grey tin, the reference for Sn, about 0.1 eV per atom too far below white tin, the metal (against the real difference in Mehl et al., arXiv:2010.07168). So a metal's formation energy can be about 0.1 eV too high for each Sn atom, as our fit to measured intermetallics also finds, with a wide scatter. That changes its energy above the hull only where elemental Sn is a competing phase."], "structure": {"cell": {"a": 4.258, "c": 15.528}, "sites": [["Rh", "2a", 0, 0, 0], ["Rh", "2c", "1/3", "2/3", 0.25], ["Zn", "2d", "1/3", "2/3", 0.75], ["Zn", "4e", 0, 0, 0.1681], ["Sn", "4f", "1/3", "2/3", 0.0736]], "relaxed_in": "r²SCAN", "before_relaxation": {"source": "a calculated one, made by putting other elements into a structure from the Materials Project or the Crystallography Open Database and relaxing it with the learned potential PET-OMat", "space_group": "P6_3/mmc", "cell": {"a": 4.317, "c": 15.596}, "sites": [["Rh", "2a", 0, 0, 0], ["Rh", "2c", "1/3", "2/3", 0.25], ["Zn", "2d", "1/3", "2/3", 0.75], ["Zn", "4e", 0, 0, 0.1678], ["Sn", "4f", "1/3", "2/3", 0.0724]]}}, "values": {"formation_energy_eV_per_atom": -0.36, "energy_above_hull_meV_per_atom": 35, "cohesive_energy_eV_per_atom": 3.48, "band_gap_eV": 0.0, "states_at_fermi_level_per_eV_per_atom": 0.42, "unenhanced_sommerfeld_coefficient_mJ_per_K2_per_mol_of_atoms": 0.98, "density_g_per_cm3": 8.71, "volume_Å3_per_atom": 17.41, "magnetic_order": "none", "formation_energy_with_spin_orbit_eV_per_atom": -0.358, "band_gap_with_spin_orbit_eV": 0.0, "states_at_fermi_level_with_spin_orbit_per_eV_per_atom": 0.42, "dimensions_of_bonding": 3, "is_polar": false, "nearest_neighbours_Å": {"Rh–Zn": 2.46, "Zn–Zn": 2.54, "Rh–Sn": 2.71}, "neighbours": {"Rh1": "2 Zn at 2.61 Å and 6 Sn at 2.71 Å", "Rh2": "9 Zn (3 at 2.46 and 6 at 2.77 Å) and 2 Sn at 2.74 Å", "Zn1": "3 Rh at 2.46 Å and 6 Zn at 2.77 Å", "Zn2": "4 Zn (1 at 2.54 and 3 at 2.77 Å), 4 Rh (1 at 2.61 and 3 at 2.77 Å) and 3 Sn at 2.86 Å", "Sn": "4 Rh (3 at 2.71 and 1 at 2.74 Å), 3 Zn at 2.86 Å and 3 Sn at 3.36 Å"}, "lowest_mixture_of_other_formulas": [{"formula": "RhZn3", "space_group": "I4/mmm", "share_of_atoms": 0.571, "formation_energy_eV_per_atom": -0.386, "structure_is_from": "Alexandria"}, {"formula": "RhSn2", "space_group": "Fm-3m", "share_of_atoms": 0.429, "formation_energy_eV_per_atom": -0.407, "structure_is_by_analogy": true}], "energy_above_that_mixture_meV_per_atom": 35}, "notes_on_the_results": {"notes": ["No lower state came from starting with parallel or opposed spins."]}, "run_times": {"relaxation_and_ground_state": ["The learned potential PET-MAD, first guess at the structure, which DFT may not use (14 atoms): 14 s on 4 vCPUs (AMD EPYC).", "r²SCAN single point, 7 runs (14 atoms): from 10 s (192 k-points, light settings) to 27 s (576 k-points) on 4 vCPUs, summing to 2.1 min.", "r²SCAN single point, 3 runs (spin-polarised, light settings): from 11 s (14 atoms, 192 k-points) to 22 s (28 atoms, 96 k-points) on 16 vCPUs (AMD EPYC), summing to 50 s.", "r²SCAN relaxation (14 atoms, 243 k-points, 5 steps): 13 s on 16 vCPUs (AMD EPYC).", "r²SCAN single point with band energies (14 atoms, 243 k-points, bands at 108 k-points): 12 s on 16 vCPUs (AMD EPYC).", "r²SCAN single point with density of states (14 atoms, 98 k-points, 784-point k-mesh for the density of states): 24 s on 4 vCPUs (AMD EPYC).", "r²SCAN+SOC single point with density of states (14 atoms, 98 k-points, 784-point k-mesh for the density of states): 36 s on 16 vCPUs (AMD EPYC).", "Together these used 40 vCPU-minutes."]}}